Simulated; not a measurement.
{"property": "energy of a planar fault", "host": "Pt", "host_structure": "fcc", "fault": "coherent twin boundary on (1 1 1)", "condition": "−3% of normal strain", "series": ["The coherent twin boundary on (1 1 1) in fcc Pt, by normal strain"], "definition": "The energy is the excess over the perfect crystal, for each unit of the fault's area. The strain lies along the normal, with the plane's lattice held. Every functional's energy is at r²SCAN's constant normal stress, and counts the work done against that, which is most of the strain's effect, so their agreement on it says little.", "method": "r²SCAN, with plane waves and PAW, in a periodic cell of 16 atoms with no vacuum, and two boundaries in its 35 Å. The stacking defines the structure, so none was searched for. The atoms and the cell relaxed along the normal, keeping the threefold symmetry. The plane waves faded out smoothly about a cutoff of 570 eV, with Gaussian smearing of 0.2 eV, and energies are taken to zero width. It was relaxed on 22×22×2 k-points, and its energy is on 40×40×3. The DFT code's search for lower electronic states ran on each final structure, and included magnetic ones. PBEsol, RPBE and LDA repeated it as single points on r²SCAN's structures, at 330, 330 and 330 eV. The structures were scaled by 0.994 for PBEsol, 1.013 for RPBE and 0.988 for LDA, which brings the pure host to that functional's own volume. There is no spin–orbit coupling, and no vibration or temperature. Neighbours are listed out to 3.40 Å, or to 1.22 times the nearest one's distance if that is more.", "known_errors": "Against measured intrinsic faults in eight fcc metals, three of them from compilations, the median error was 7% (11 mJ/m²) in r²SCAN, 9% in PBEsol and 21% in RPBE. Other stackings weren't checked, nor any hcp metal but Co. Cells half as long again moved 14 faults' energies by 1.2 mJ/m² (0.5%) on average, and at most by 9 (2.5%). A metal's expansion is an estimate, corrected by the finer mesh's stress and a guessed stiffness, and can differ by 0.05 Å from its relaxed structure's. The effect of strain or of carriers hasn't been checked against measurements.", "fault_energy_mJ_per_m2": {"r2SCAN": 212, "PBEsol": 197, "RPBE": 180, "LDA": 203}, "agreement": "The methods agree on the sign. They span 32, or 16% of their mean size.", "at_the_fault_r2SCAN": {"energy_for_each_cell_of_the_plane_meV": 89.0, "area_of_that_cell_ang2": 6.73, "on_the_coarser_mesh_mJ_per_m2": 210, "expansion_along_the_normal_ang": 0.03, "layers_by_cubic_or_hexagonal_stacking": "cccchccccccchccc", "nearest_inequivalent_atoms": [{"element": "Pt", "height_ang": -4.43, "stacking": "cubic", "neighbours_ang": "6 Pt at 2.728, 6 Pt at 2.787", "bader_charge_e": 0.01}, {"element": "Pt", "height_ang": -2.23, "stacking": "cubic", "neighbours_ang": "3 Pt at 2.727, 3 Pt at 2.750, 6 Pt at 2.787", "bader_charge_e": 0.0}, {"element": "Pt", "height_ang": 0.0, "stacking": "hexagonal", "neighbours_ang": "6 Pt at 2.750, 6 Pt at 2.787", "bader_charge_e": -0.02}]}, "perfect_crystal_r2SCAN": {"space_group": "Fm-3m (225)", "unstrained_cell_to_which_the_indices_refer": {"a_ang": 3.942, "b_ang": 3.942, "c_ang": 3.942, "alpha": 90.0, "beta": 90.0, "gamma": 90.0}, "bulk_modulus_at_fixed_shape_and_sites_GPa": 271, "stress_xx_yy_zz_GPa_tension_positive": [-7.5, -7.5, -12.6], "atoms": [{"element": "Pt", "neighbours_ang": "6 Pt at 2.732, 6 Pt at 2.787", "bader_charge_e": 0.0}]}, "structure_r2SCAN": {"space_group": "P6_3/mmc (194)", "cell_ang": [[2.787, 0.0, 0.0], [1.394, 2.414, 0.0], [0.0, 0.0, 35.382]], "atoms_ang": ["Pt 0.000 0.000 -0.030", "Pt 2.787 1.609 2.178", "Pt 1.394 0.805 4.384", "Pt 0.000 0.000 6.585", "Pt 2.787 1.609 8.816", "Pt 0.000 0.000 11.046", "Pt 1.394 0.805 13.247", "Pt 2.787 1.609 15.453", "Pt 0.000 0.000 17.661", "Pt 1.394 0.805 19.869", "Pt 2.787 1.609 22.075", "Pt 0.000 0.000 24.276", "Pt 1.394 0.805 26.507", "Pt 0.000 0.000 28.737", "Pt 2.787 1.609 30.938", "Pt 1.394 0.805 33.144"]}, "run_times": ["r²SCAN relaxation of the perfect crystal, in the DFT code (1 atoms): 16 s on 8 vCPUs (AMD EPYC).", "r²SCAN relaxation of a fault, with single points of it and of the perfect crystal, in the DFT code (16 atoms): 1,054 s on 16 vCPUs (Intel Xeon).", "PBEsol search for the perfect crystal's volume, in the DFT code (1 atoms): 5 s on 8 vCPUs (AMD EPYC).", "PBEsol single points on r²SCAN's structures, in the DFT code (16 atoms): 257 s on 16 vCPUs (Intel Xeon).", "RPBE search for the perfect crystal's volume, in the DFT code (1 atoms): 5 s on 8 vCPUs (AMD EPYC).", "RPBE single points on r²SCAN's structures, in the DFT code (16 atoms): 227 s on 16 vCPUs (AMD EPYC).", "LDA search for the perfect crystal's volume, in the DFT code (1 atoms): 4 s on 8 vCPUs (AMD EPYC).", "LDA single points on r²SCAN's structures, in the DFT code (16 atoms): 268 s on 16 vCPUs (AMD EPYC 9755)."]}